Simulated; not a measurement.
{"formula": "ZnAlON", "space_group": "Pca2_1", "property": "lattice thermal conductivity", "of": {"temperature_K": 300}, "method": {"name": "the phonons' Boltzmann equation with three-phonon, four-phonon and isotope scattering, and wave-like tunnelling between branches, on forces from r²SCAN", "program": "The DFT code, phono3py 4.13 and FourPhonon 1.3, with our own scripts for the force constants", "known_error": "In our test of r²SCAN near 300 K on 44 crystals that are bonded in three dimensions, it lay typically 13% above single crystals' measured values and 50% above polycrystals', and one in ten was off by a factor of 2."}, "notes": ["The crystal is taken as perfectly ordered, and any mixing of its elements on one kind of site, as in a solid solution, would usually lower the conductivity, and greatly if their masses differ widely.", "The conductivity is a mean over directions, for the perfect lattice as it is at 0 K, whether or not that survives to this temperature.", "The force constants were fitted to the forces in 86 randomly displaced supercells, with Born charges found by perturbation theory with r²SCAN.", "The strongest bonds set the cubic forces' share, which says little of a loosely held atom.", "The carriers' medians are weighted by the heat that each mode carries, and that of the free path needn't be the product of the other two. These medians follow whichever modes still carry the heat, so more scattering can raise them.", "Branches are counted from the lowest at each wavevector.", "The phonons' mesh has 441 wavevectors, and a listed mode's share of the heat is that of all its equivalent wavevectors together. The modes nearest Γ also stand for the longer waves that the mesh misses, so their shares, and those of the lowest frequencies, depend on the mesh.", "Tunnelling between branches is in the conductivity, and is left out of the shares of the heat and of the medians.", "The grains' walls are taken to scatter every phonon. The values by axis within one grain have the bulk crystal's tunnelling.", "Wavevectors q are in the reciprocal axes of the conventional cell.", "The remaining notes are on the crystal's structure and ground state.", "The gap in r²SCAN is typically 20 to 30% too narrow, by our tests."], "values": {"conductivity_W_per_m_K": 28, "conductivity_by_axis_W_per_m_K": {"a": 28, "b": 24, "c": 33}, "isotopically_pure_conductivity_W_per_m_K": 30, "conductivity_in_100_nm_grains_W_per_m_K": 9.6, "conductivity_by_axis_within_one_100_nm_grain_W_per_m_K": {"a": 8.9, "b": 8.0, "c": 12}, "frequency_below_which_heat_is_carried_in_100_nm_grains_cm-1": {"50%": 101, "90%": 307}, "percent_of_heat_by_the_lowest_three_branches_in_100_nm_grains": 60, "lattice_thermal_diffusivity_mm2_per_s": 11, "isochoric_heat_capacity_MJ_per_m3_K": 2.63, "heat_carriers": {"median_free_path_nm": 310, "median_speed_km_per_s": 3.9, "median_lifetime_ps": 62, "percent_of_heat_capacity_that_carries_half_the_heat": 0.4}, "frequency_below_which_heat_is_carried_cm-1": {"50%": 66, "90%": 161}, "percent_of_heat_by_frequency_cm-1": {"0 to 50": 33, "50 to 100": 45, "100 to 150": 12, "150 to 200": 3, "200 to 250": 1, "250 to 300": 3, "over 300": 4}, "percent_of_heat_by_branch": {"1": 33, "2": 33, "3": 20, "4": 1, "5": 1, "6": 1, "7 to 48": 11}, "modes_that_carry_the_most_heat": [{"branch": 2, "at": "q = (0, 0, 1/9)", "equivalent_wavevectors": 2, "frequency_cm-1": 29, "speed_km_per_s": 3.9, "lifetime_ps": 560, "percent_of_heat": 5.2}, {"branch": 1, "at": "q = (0, 0, 1/9)", "equivalent_wavevectors": 2, "frequency_cm-1": 28, "speed_km_per_s": 3.8, "lifetime_ps": 420, "percent_of_heat": 3.7}, {"branch": 1, "at": "q = (1/7, 0, 0)", "equivalent_wavevectors": 2, "frequency_cm-1": 35, "speed_km_per_s": 3.9, "lifetime_ps": 290, "percent_of_heat": 3.5}, {"branch": 2, "at": "q = (0, 1/7, 0)", "equivalent_wavevectors": 2, "frequency_cm-1": 30, "speed_km_per_s": 4.0, "lifetime_ps": 330, "percent_of_heat": 3.4}, {"branch": 3, "at": "q = (1/7, 0, 0)", "equivalent_wavevectors": 2, "frequency_cm-1": 68, "speed_km_per_s": 7.3, "lifetime_ps": 80, "percent_of_heat": 3.4}, {"branch": 1, "at": "q = (1/7, 0, 1/9)", "equivalent_wavevectors": 4, "frequency_cm-1": 45, "speed_km_per_s": 3.9, "lifetime_ps": 180, "percent_of_heat": 3.4}, {"branch": 1, "at": "q = (0, 1/7, 1/9)", "equivalent_wavevectors": 4, "frequency_cm-1": 42, "speed_km_per_s": 3.9, "lifetime_ps": 190, "percent_of_heat": 3.4}, {"branch": 3, "at": "q = (0, 1/7, 0)", "equivalent_wavevectors": 2, "frequency_cm-1": 60, "speed_km_per_s": 7.7, "lifetime_ps": 72, "percent_of_heat": 2.8}], "heat_capacity_weighted_anharmonic_linewidth_percent_of_frequency": 0.81, "cubic_forces_at_classical_thermal_displacements_percent_of_harmonic": 15, "four_phonon_percent_of_heat_carrying_phonons_scattering": 5, "tunnelling_percent_of_conductivity": 1}, "structure": {"cell": {"a": 5.477, "b": 6.311, "c": 5.097}, "sites": [["Zn", "4a", 0.0759, 0.1397, 0], ["Al", "4a", 0.0864, 0.6173, 0.0008], ["O", "4a", 0.0664, 0.1388, 0.4019], ["N", "4a", 0.0964, 0.6099, 0.3679]], "relaxed_in": "r²SCAN", "starting_structure": "a calculated one from the Open Quantum Materials Database"}, "ground_state": {"method": "r²SCAN", "program": "dft", "energy_above_hull_meV_per_atom": 9, "magnetic_order": "none"}, "notes_on_the_results": {"notes": ["The conductivity would be 5% higher without four-phonon scattering, and unchanged in the relaxation-time approximation.", "Our own correction for the longest sound waves, which phono3py's mesh samples poorly, gives 21% of the conductivity.", "By the fitted force constants, the lowest optical mode at Γ is 126 cm⁻¹, moving the atoms mostly along b, with 75% of its kinetic energy on Zn and 11% on Al; and the lowest mode of the waves that double the cell, at q = (0, 1/2, 0), is 92 cm⁻¹, moving the atoms mostly along c, with 88% of its kinetic energy on Zn.", "A separate calculation of its harmonic spectrum, by frozen waves, found no imaginary mode at its own wavevectors.", "The remaining notes are on the crystal's structure and ground state.", "The crystal lies 9 meV per atom above another structure of this formula, one from OQMD in space group Pmc2_1."]}, "run_times": {"this_property": ["Drawing of randomly displaced supercells: 2 s on 4 vCPUs (Intel Xeon).", "r²SCAN single point, 26 runs: from 16 s (64 atoms, 3 k-points) to 24 s (48 atoms, 9 k-points) on 4 vCPUs (AMD EPYC), summing to 8.8 min.", "r²SCAN single point, 64 runs: from 8 s (80 atoms, 4 k-points) to 20 s (80 atoms, 2×2×2 k-mesh) on 16 vCPUs (AMD EPYC), summing to 13 min.", "r²SCAN DFPT permittivity and Born charges with their ground state (16 atoms, 96 k-points, further k-points of its own for the field's response): 17 s on 16 vCPUs (AMD EPYC).", "phono3py and FourPhonon, phonon Boltzmann transport with three-phonon scattering and randomly sampled four-phonon processes, after a fit of force constants to given forces (16 atoms, 441 three-phonon q-points): 3.6 min on 16 vCPUs (AMD EPYC).", "Together these used 5.0 vCPU-hours."]}}